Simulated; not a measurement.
{"formula": "CaAl4O7", "space_group": "C2/c", "property": "point defect", "of": {"defect": "Al on Ca's site"}, "method": {"name": "r²SCAN supercell at one k-point, searched from several starting structures in PBEsol, relaxed in VASP, given its energies by single points in our DFT code, corrected for its size, and set against HSE06's band edges", "program": "VASP 6.6.1 for the supercells' structures, with our DFT code for their energies, our DFT code for the band edges and the permittivity, and pydefect 0.10.1 for the correction", "known_error": "This sort of defect wasn't checked systematically, but donors' levels deeper than 0.1 eV were 0.4 eV from measured ones on average, and anion vacancies' 0.6 eV; formation energies were 0.5 eV off for Schottky and Frenkel pairs, nearly all in halides, and a like calculation of neutral oxygen vacancies was 0.8 eV off. All those tests but the oxygen vacancies' had VASP's energies for the supercells, and not our DFT code's. The cells weren't relaxed again in our DFT code, which would usually change the energies only slightly."}, "notes": ["Charges from +1 to −1 were calculated, in a supercell of 96 atoms whose images lie 10.4 Å apart. There, at one mean-value k-point, away from Γ, VASP relaxed nine defect structures with PBEsol, and then, with r²SCAN, the best at each charge that the defect held. A relaxation stops, often at its first step in the second functional, once it is predicted to gain under 4 meV more in the first or 8 meV in the second, and that gain is counted. One that runs out of steps may have up to 50 meV left. The size correction (after Kumagai and Oba) uses a static permittivity of 6.2 to 13.5 by axis.", "Places off the site weren't searched at a charge of +1, and so small an ion may lie lower at one. Only the nearest neighbours are listed, so longer bonds may be left out. HSE06 often makes so wide a gap too narrow, by a few tenths of an eV or, in the widest, by over 2 eV, so levels may lie further from one edge or both than is given, and one just inside the true gap may be missed. The edges' error also passes into the formation energies of charged states, and of those with a shallow or localised carrier.", "The remaining notes are on the crystal's structure and ground state.", "The gap in r²SCAN is typically 20 to 30% too narrow, by our tests."], "caution": "Some of these results are doubtful; see the notes after them.", "structure": {"cell": {"a": 12.855, "b": 8.876, "c": 5.449, "beta": 106.51}, "sites": [["Ca", "4e", 0, 0.1937, 0.25], ["Al", "8f", 0.1204, 0.4405, 0.7442], ["Al", "8f", 0.1632, 0.0861, 0.8038], ["O", "4e", 0, 0.4681, 0.25], ["O", "8f", 0.1152, 0.0532, 0.0689], ["O", "8f", 0.1185, 0.2549, 0.6489], ["O", "8f", 0.1929, 0.4436, 0.0808]], "relaxed_in": "r²SCAN", "starting_structure": "a measured one from the Crystallography Open Database"}, "values": {"host_band_gap_eV": 5.83, "stable_charges": [1, 0], "further_charges_may_be_stable": true, "transition_levels": [{"charges": "+1/0", "above_valence_band_eV": null, "below_conduction_band_eV": null}], "formation_energy_with_fermi_level_at_valence_band_top_eV": {"+1": -1.38, "0": null, "-1": 9.24}, "formation_energy_with_fermi_level_in_mid_gap_eV": 1.54, "growth_for_these_energies": {"favours_the_defect": "most", "chemical_potentials_from_elements_at_0_K_eV": {"Al": 0.0, "Ca": -1.23}, "in_equilibrium_with": ["elemental Al", "solid Al₂O₃ from the Materials Project"]}, "opposite_growth": {"chemical_potentials_from_elements_at_0_K_eV": {"Al": -6.62, "Ca": -5.64}, "in_equilibrium_with": ["O₂ gas at 1000 K and 1 bar", "solid CaAl₂O₄ from the Materials Project"], "adds_to_formation_energy_eV": 2.21}, "unpaired_electrons": {"+1": 0, "0": 1}}, "ground_state": {"method": "r²SCAN", "program": "our DFT code", "energy_above_hull_meV_per_atom": 3, "magnetic_order": "none"}, "notes_on_the_results": {"notes": ["Aligned by the mean electrostatic potential, HSE06's valence-band top lies 0.83 eV below r²SCAN's, and its conduction-band bottom 0.22 eV above r²SCAN's, whose gap is 4.78 eV with the supercell's settings. Unless it is said below, a deep level stays put while those edges move, so its depth changes by that edge's shift.", "The formation energies and levels are from single points in our DFT code with r²SCAN, at the same k-point, on the structures that VASP relaxed: the perfect cell's and the defect's at charges of +1, 0 and −1, and also as the trapped electron distorts it. The elements' energies are our DFT code's too, as the chemical potentials are. The structures, the spins, the orbitals that decide which states count and the relaxation that follows a capture are VASP's. So are r²SCAN's own gap and band edges above.", "It isn't known whether the defect can turn negative.", "At a charge of +1, it has 5 O at 1.99 to 2.01 Å, where Ca had 5 O at 2.34 to 2.44 Å. At a charge of 0 the defect has the localised electron. 43% of its orbital is on one Al, with 39% in all on four O nearby. The Al's 5 bonds to O, of 1.99 to 2.01 Å, change by between −0.07 and +0.63 Å. The Al moves 0.30 Å relative to those neighbours.", "At a charge of −1 it or the atoms near it can rearrange, but the best such structure that was found misses being stable by 0.07 eV where it comes nearest: it has 2 O at 1.96 to 2.19 Å, where Ca had 5 O at 2.34 to 2.44 Å (of which 3 O are now 2.66 to 2.85 Å away), and lies 0.4 Å off the site.", "These energies put the crystal 3 meV per atom above its competing phases of other formulas, which is within the functional's error, so it is taken as level with them, which narrows the chemical potentials' range or fixes them.", "The following capture's numbers are only for information, and aren't settled, since the energy of one of its two charges isn't. At a charge of 0 the defect can capture a hole from the valence-band top, which frees 4.72 eV. The atoms then move, by 5.7 amu^½ Å in mass-weighted distance, and give 2.17 eV to phonons, so the emission peaks at 2.54 eV. Of that relaxation, 0.43 eV is the correction for the cell's size, mostly for the ions' polarisation beyond it. The motion and its forces are only those within the cell. By the forces that set off that motion, the phonons' mean energy is 51 meV, and so the Huang–Rhys factor is 43. That makes the band 0.78 eV wide at half its height in the cold, and 0.90 eV at 300 K. The two states' parabolas cross 0.74 eV up, which is the classical barrier to capture without light. Any error in HSE06's gap passes into these energies.", "At a charge of 0 the electron is loosely trapped. In our tests such ones came out up to 1.1 eV deeper than in HSE06, so that charge's energy and levels aren't settled.", "These numbers aren't settled, and are only for information. With the Fermi level at the valence-band top, the formation energy came out at 3.34 eV at a charge of 0. A localised carrier's energy is from an orbital of the distorted cell without it, and moves with its band edge from r²SCAN to HSE06. Counted from the valence-band top, the runs put the level (+1/0) at 4.72 eV.", "O₂ is taken as no richer than at 1000 K and 1 bar, and all else is at 0 K. With the Fermi level less than 1.38 eV above the valence-band top its energy is below zero, so it would form until it had pushed the Fermi level back."]}, "run_times": {"this_property": ["Our DFT code, r²SCAN single point, 6 runs: from 13 s (24 atoms, 36 k-points) to 46 s (96 atoms, 1 k-point, spin-polarised) on 4 vCPUs, summing to 2.8 min.", "Our DFT code, HSE06 single point (24 atoms, 30 k-points): 58 s on 16 vCPUs (AMD EPYC).", "Our DFT code, r²SCAN single point with band energies, 2 runs (24 atoms, 60 k-points): 16 s (bands at 4 k-points) and 21 s (bands at 14 k-points) on 4 vCPUs.", "Our DFT code, r²SCAN DFPT Γ-point phonons, permittivity and Born charges with their ground state (24 atoms, 36 k-points, further k-points of its own for the field's response): 36 s on 16 vCPUs (AMD EPYC).", "pydefect, finite-size charge corrections, 12 runs: 2 to 5 s each on 4 vCPUs (AMD EPYC), summing to 32 s.", "Its runs, timed or not, include those on the perfect crystal, and any on an element, but not those behind its hull of competing phases."]}}